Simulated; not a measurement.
{"title": "A matched pair for the selective deposition of Ni: Ni(dmap)₂, with no inhibitor, on H-terminated Si and on SiO₂", "precursor": "Ni(dmap)₂ [bis(1-dimethylamino-2-propoxo)nickel]", "co-reactant": "H₂ [hydrogen]", "series": ["Selective deposition: Ni(dmap)₂ [bis(1-dimethylamino-2-propoxo)nickel], with no inhibitor, on two surfaces. The first is each member in turn, and the second is amorphous SiO₂ with 4.1 OH per nm²", "Selective deposition: each precursor, with no inhibitor, on two surfaces. The first is Si(100)-(2×1), with one H on each dimer atom, and the second is amorphous SiO₂ with 4.1 OH per nm²"], "method": "Plane-wave PAW DFT, on periodic slabs. Learned potentials quenched any glass and proposed the poses and paths, and r²SCAN+rVV10 refined the lowest, so it gives the structures, bond lengths and charges. The other functionals' energies are single points on those structures, with hybrids only where the slab has a gap. A lower pose or path may exist, and only a few sorts of first reaction were searched.", "known_errors": "Such calculations failed our test of whether they predict a measured selectivity. A kinetic rule, which we fixed beforehand, turned their energies into a call of growth on one surface, on the other, or with no selectivity. It was right for 22 of 50 published cases (44%), where always saying “no selectivity” is right for 25. Of the 25 selective cases it got 6 and had 3 backwards, and it called 9 of the other 25 selective. Where all the functionals agreed it was right for 19 of 38. On 24 further cases it got 11, as does that same guess. This tests the slabs, the energies and that rule together, and says nothing of any one energy's accuracy. The simpler comparisons of rates that are given here weren't tested themselves, and neither they nor the methods' agreement should be read as a forecast of whether or where a film grows. Each surface is one small, ideal patch, which is taken to stay as it is. A rate is that of the most reactive site that was found, however scarce, so a face with few such sites can seem as reactive as one with many. Steps, grain boundaries, dirt, later reactions, the precursor's decomposition in the gas and the growth of nuclei are left out, so a ratio of first steps' rates isn't a film's selectivity. This method's transition states missed our check against measurements: r²SCAN+rVV10 put 18 of 19, mostly of small molecules on silicon and metals, lower against the gas than experiments do, and was off by 0.38 eV on average (76% of their mean size, or 3.7 decades in a rate at 250 °C), and rev-vdW-DF2 by 0.30 eV (59%). A second check judged r²SCAN+rVV10's mean errors by pass marks that we fixed beforehand. Its measurements are mostly of small molecules, and its desorptions mostly of weakly bound ones, near 200 K. The 55 free-energy barriers to desorption from metals were 22% off, mostly too high, which passes, but is no better than guessing one value for all (rev-vdW-DF2 was 30% off, mostly too low, and misses). Without Au and Ag r²SCAN+rVV10's error is 32%, which would miss. The 31 on bare oxides and graphite were 18% off, which passes (rev-vdW-DF2 was 29% off, and misses). The 20 prefactors of desorption were 1.5 decades off, mostly too high, which only just passes, but is no better than guessing one value for all. The 16 free-energy barriers to a first reaction on metals were 26% off, mostly too low, which misses (rev-vdW-DF2 was 26% off, mostly too low, and misses). The 14 free-energy barriers to a layer's decomposition on metals were 51% off, mostly too high, which misses, and is no better than guessing one value for all (rev-vdW-DF2 was 50% off, and misses). The worst was four times too high, in a perfect layer that left its fragments no free site, and 3 more layers gave no value. The 10 chances that a precursor reacts at a collision were 4.2 decades off, too high in 8, which misses, and is no better than guessing one value for all (rev-vdW-DF2 was 4.0 decades off, too high in 8, and misses). About half of those references are our estimates from the dose that saturates a face, whereas the calculation is for its best site. The 12 chances that H₂ or CH₄ reacts at a collision with a metal were 1.6 decades off, too high in 12, which passes (rev-vdW-DF2 was 1.0 decades off, too high in 10, and passes). The 43 full layers' densities were 27% off, which misses. On metals the outcome was right for 42 of 43 molecules that react on heating, and 18 of 27 that leave whole, which misses. Another 5 of its slowest cases hadn't ended. No rate was checked for a precursor of Mo, Ru or Hf, on a native oxide, or for any precursor on a layer. Our H-terminated Si(100) is taken to keep all its H, but a dimer's loss of H₂ costs only 2.2 eV on average in r²SCAN+rVV10. So a hot face has some bare dimers, whose reactions are left out, and can outweigh those that are given. The SiO₂ slab isn't in its lowest form. The values here count from the slab as it was prepared, unless they say otherwise.", "definitions": "Energies are electronic ones, in eV, with no zero-point term. A binding energy, a top and a reaction energy count from the surface and the molecule apart, and are negative where they lie lower. A reaction's top is its highest saddle, or what stands in for one, and its products may lie higher still. Its barrier is that top above the whole molecule's bound state, as it's given. No barrier was searched between that state and the gas or a path's start, so the desorption barrier is taken as the binding's size. A reaction's values are those of the site where its path was followed, and its product may lie lower at another. A table of the fastest reaction's rates takes each method's own fastest at each temperature. A star marks what is bound to the surface, and ·H a molecule or ligand that has taken up a hydrogen.", "rates": {"about": "Rates are by transition-state theory, from each named method's energies on r²SCAN+rVV10's structures, with a value for each temperature. The spread is the range of the methods' logarithms. rev-vdW-DF2 and optB88-vdW are close kin, so their agreement shows little. Gases are ideal, with their translation, rigid rotation, symmetry number and spin. Calculated vibrations are r²SCAN+rVV10's harmonic ones, of the whole molecule and of the surface's light atoms that it engages. A small imaginary one counts as real, and any under 50 cm⁻¹ is raised to that. Estimated vibrations come from a rule of ours, which turns a gas's rigid motions into soft vibrations and is fitted to calculated ones, so their prefactors are only typical ones. On 919 calculated states, most of them outside that fit, it misses the free energy's thermal part by 12% on average (about 13-fold in a rate at 280 °C), and by far more with bulky ligands, so it's shifted to match a like calculated state where there is one. Every site is taken to cover 0.2 nm², to match the calculated one, to ignore its neighbours and to trap each molecule that strikes it while it's empty. Desorption follows from that by detailed balance. “At once” marks a constant over kT/h, about 10¹³ s⁻¹, where this theory fails and no spread is given. A reaction's rate is how fast an unreacted site is converted for good, if that were its only reaction. A product can fall back until its by-product leaves, or until a further step uses it up, which is assumed to take a second. Only the time that a site spends unreacted is counted, so a rate can exceed that step's. The rate includes the wait for a molecule, so it can't exceed the collisions, and methods that all reach that limit may still differ on the barrier. Tunnelling, other conformers and a weakly bound molecule's free gliding are left out, so the spread isn't the whole error. These are single steps on an ideal face, and not rates of growth.", "celsius": [150, 250, 350], "pressures_Pa": {"precursor": 10, "co-reactant": 100}}, "surfaces": {"H-terminated Si": {"is": "Si(100)-(2×1), with one H on each dimer atom", "note": "This is the flat monohydride, whereas a wafer that was last cleaned in HF is rougher and richer in H.", "slab's_band_edges_from_the_vacuum_eV": {"r²SCAN+rVV10": {"highest_filled": -5.39, "lowest_empty": -3.4}, "HSE06-D3(BJ)": {"highest_filled": -5.63, "lowest_empty": -3.21}}}, "SiO₂": {"is": "amorphous SiO₂ with 4.1 OH per nm²", "note": "This is one patch of 1.5 nm² of one glass, whose sites differ from each other and from other patches'. It has strained small rings, and hollows about 5 Å deep.", "slab's_band_edges_from_the_vacuum_eV": {"r²SCAN+rVV10": {"highest_filled": -8.15, "lowest_empty": -1.93}, "HSE06-D3(BJ)": {"highest_filled": -9.09, "lowest_empty": -1.75}}}}, "precursor_on_the_clean_surfaces": {"H-terminated Si": {"cell": "2.36 nm², 160 atoms before the gas, 2×2 k-points and 540 eV", "whole_molecule": {"held_by": "no bond or hydrogen bond, going by distances", "shortest_distances_Å": {"its O to the face's H": 2.48}, "binding_energy_eV": {"r²SCAN+rVV10": -0.65, "rev-vdW-DF2": -0.64, "optB88-vdW": -0.88, "HSE06-D3(BJ)": -0.8, "spread": "0.24 eV (37%)"}, "vibrations": "calculated", "desorption": {"log10_rate_constant_per_second": {"r²SCAN+rVV10": [11.4, 12.6, "at once"], "rev-vdW-DF2": [11.4, 12.7, "at once"], "optB88-vdW": [8.6, 10.4, 11.5], "HSE06-D3(BJ)": [9.6, 11.2, 12.2], "spread": [2.8, 2.3, null]}}}, "fastest_reaction_by_r²SCAN+rVV10_at_250_C": {"equation": "Si–H* + Ni(dmap)₂ → Si–Ni(dmap)* + Hdmap", "doubts": ["Some of these results are doubtful; see the notes after them."], "sort": "exchange of its dmap with the face's Si–H", "lengths_at_its_top_Å": {"Si–H, parting": 2.76, "H–O, forming": 0.98, "Ni–Si, forming": 3.0}, "barrier_eV": {"r²SCAN+rVV10": 0.77, "rev-vdW-DF2": 0.85, "optB88-vdW": 0.89, "HSE06-D3(BJ)": 0.64, "spread": "0.25 eV (32%)"}, "top_eV": {"r²SCAN+rVV10": 0.13, "rev-vdW-DF2": 0.21, "optB88-vdW": 0.01, "HSE06-D3(BJ)": -0.16, "spread": "0.37 eV (285%)"}, "reaction_energy_with_the_by_product_in_the_gas_eV": {"r²SCAN+rVV10": 0.72, "rev-vdW-DF2": 0.86, "optB88-vdW": 0.8, "HSE06-D3(BJ)": 0.29, "spread": "0.57 eV (79%)"}, "the_same_with_the_product_settled_to_a_lower_form_which_the_rates_do_not_use_eV": {"r²SCAN+rVV10": 0.07, "rev-vdW-DF2": -0.13, "optB88-vdW": -0.12, "HSE06-D3(BJ)": 0.08, "spread": "0.21 eV"}, "desorption_barrier_of_the_by_product_eV": {"r²SCAN+rVV10": 1.12, "rev-vdW-DF2": 0.83, "optB88-vdW": 1.03, "HSE06-D3(BJ)": 1.07, "spread": "0.29 eV (26%)"}, "vibrations": "calculated", "notes_on_the_results": {"doubts": ["The total spin changes on its way, and that crossing wasn't calculated."]}}, "log10_rate_of_the_fastest_reaction_per_site_per_second": {"r²SCAN+rVV10": [-5.2, -4.4, -3.9], "rev-vdW-DF2": [-6.2, -5.2, -4.6], "optB88-vdW": [-4.0, -3.3, -3.0], "HSE06-D3(BJ)": [-1.8, -1.7, -1.6], "spread": [4.4, 3.5, 3.0]}, "other_reactions": [{"equation": "Ni(dmap)₂ → Ni(dmap)* + dmap*, opening one of the face's Si–Si bonds", "doubts": ["Some of these results are doubtful; see the notes after them."], "r²SCAN+rVV10": {"top_eV": 0.96, "reaction_energy_eV": 0.04}, "notes_on_the_results": {"doubts": ["At 250 °C its product mostly falls back.", "Its reaction energy is that of a lower form of the product, to which no way was calculated."]}}]}, "SiO₂": {"cell": "1.45 nm², 101 atoms before the gas, 1×1 k-points and 540 eV", "whole_molecule": {"held_by": "2 hydrogen bonds between its O and the face's H", "shortest_distances_Å": {"its O to the face's H": 1.37}, "bader_charge_of_the_bound_molecule_e": 0.19, "binding_energy_eV": {"r²SCAN+rVV10": -1.97, "rev-vdW-DF2": -1.84, "optB88-vdW": -2.22, "HSE06-D3(BJ)": -2.06, "ωB97M-V": -1.96, "spread": "0.38 eV (19%)"}, "vibrations": "calculated", "desorption": {"log10_rate_constant_per_second": {"r²SCAN+rVV10": [-3.7, 0.7, 3.6], "rev-vdW-DF2": [-2.1, 1.9, 4.7], "optB88-vdW": [-6.6, -1.7, 1.6], "HSE06-D3(BJ)": [-4.7, -0.1, 2.9], "ωB97M-V": [-3.6, 0.8, 3.7], "spread": [4.5, 3.6, 3.1]}}}, "fastest_reaction_by_r²SCAN+rVV10_at_250_C": {"equation": "O–H* + Ni(dmap)₂ → O–Ni(dmap)* + Hdmap", "doubts": ["Some of these results are doubtful; see the notes after them."], "sort": "exchange of its dmap with the face's O–H", "lengths_at_its_top_Å": {"O–H, parting": 1.06, "H–O, forming": 1.4, "Ni–O, forming": 2.52}, "barrier_eV": {"r²SCAN+rVV10": 0.46, "rev-vdW-DF2": 0.53, "optB88-vdW": 0.52, "HSE06-D3(BJ)": 0.25, "ωB97M-V": 0.33, "spread": "0.28 eV (61%)"}, "top_eV": {"r²SCAN+rVV10": -1.51, "rev-vdW-DF2": -1.31, "optB88-vdW": -1.69, "HSE06-D3(BJ)": -1.81, "ωB97M-V": -1.63, "spread": "0.50 eV (33%)"}, "reaction_energy_with_the_by_product_in_the_gas_eV": {"r²SCAN+rVV10": -0.28, "rev-vdW-DF2": 0.06, "optB88-vdW": -0.13, "HSE06-D3(BJ)": -0.78, "ωB97M-V": -0.48, "spread": "0.84 eV (300%)"}, "desorption_barrier_of_the_by_product_eV": {"r²SCAN+rVV10": 1.54, "rev-vdW-DF2": 1.09, "optB88-vdW": 1.31, "HSE06-D3(BJ)": 1.32, "ωB97M-V": 1.59, "spread": "0.50 eV (32%)"}, "vibrations": "calculated and estimated", "notes_on_the_results": {"doubts": ["The total spin changes on its way, and that crossing wasn't calculated.", "Its top has no imaginary vibration among the atoms that were moved, so it's very flat, or needs more of the face to move."]}}, "log10_rate_of_the_fastest_reaction_per_site_per_second": {"r²SCAN+rVV10": [1.1, 4.0, 4.1], "rev-vdW-DF2": [-1.5, 2.6, 3.9], "optB88-vdW": [-3.7, 0.9, 3.7], "HSE06-D3(BJ)": [4.2, 4.2, 4.1], "ωB97M-V": [3.4, 4.1, 4.1], "spread": [7.9, 3.3, 0.4]}}}, "co_reactant_on_the_clean_surface": {"H-terminated Si": {"cell": "1.18 nm², 80 atoms before the gas, 2×2 k-points and 510 eV", "whole_molecule": {"held_by": "no bond or hydrogen bond, going by distances", "shortest_distances_Å": {"its H to the face's H": 2.64}, "binding_energy_eV": {"r²SCAN+rVV10": -0.04, "rev-vdW-DF2": -0.05, "optB88-vdW": -0.07, "HSE06-D3(BJ)": -0.08, "ωB97M-V": -0.08, "spread": "0.04 eV"}, "vibrations": "calculated", "desorption": {"log10_prefactor_per_second_at_250_C": 12.4, "log10_rate_constant_per_second": {"r²SCAN+rVV10": ["at once", 12.9, 12.8], "rev-vdW-DF2": [12.8, 12.8, 12.7], "optB88-vdW": [12.6, 12.6, 12.6], "HSE06-D3(BJ)": [12.5, 12.5, 12.4], "ωB97M-V": [12.5, 12.5, 12.5], "spread": [null, 0.4, 0.4]}}}, "fastest_reaction_by_r²SCAN+rVV10_at_250_C": {"equation": "H₂ → H* + H*, opening one of the face's Si–Si bonds", "sort": "scission of its H–H bond", "lengths_at_its_top_Å": {"H–H, parting": 0.88, "Si–Si, parting": 3.15, "H–Si, forming": 1.79}, "barrier_eV": {"r²SCAN+rVV10": 2.54, "rev-vdW-DF2": 2.47, "optB88-vdW": 2.51, "HSE06-D3(BJ)": 2.5, "ωB97M-V": 2.72, "spread": "0.25 eV (10%)"}, "top_eV": {"r²SCAN+rVV10": 2.5, "rev-vdW-DF2": 2.42, "optB88-vdW": 2.44, "HSE06-D3(BJ)": 2.42, "ωB97M-V": 2.64, "spread": "0.22 eV (9%)"}, "reaction_energy_eV": {"r²SCAN+rVV10": -0.21, "rev-vdW-DF2": -0.17, "optB88-vdW": -0.25, "HSE06-D3(BJ)": -0.23, "ωB97M-V": -0.33, "spread": "0.16 eV (76%)"}, "vibrations": "calculated", "log10_prefactor_per_second_at_250_C": 10.6}, "log10_rate_of_the_fastest_reaction_per_site_per_second": {"r²SCAN+rVV10": [-25.9, -20.1, -16.2], "rev-vdW-DF2": [-24.8, -19.3, -15.5], "optB88-vdW": [-25.2, -19.5, -15.7], "HSE06-D3(BJ)": [-24.8, -19.3, -15.5], "ωB97M-V": [-27.5, -21.5, -17.3], "spread": [2.7, 2.2, 1.8]}}}, "comparison": {"about": "These are calculated steps on ideal slabs, and no forecast of whether or where a film grows, even where the methods agree. A rule that we built on such steps called 22 of 50 published cases of selective deposition rightly (44%), where always saying “no selectivity” gets 25. What follows comes from the same states as the rates above. The precursor's uptake is how often an empty site gains it for at least a second. Where the bound molecule stays that long, every collision is assumed to count, less any that a calculated saddle before that state turns back. Otherwise it's the collisions times the chance of its likeliest reaction that leaves its central atom there. It has a range where a product can fall back or carry that atom off, or where the whole molecule, if it ignored its neighbours, would fill most sites but leaves within a second, as the further step that uses that state up takes a second or no time. Where r²SCAN+rVV10 has a by-product leave within that second, its calculated exit is the further step, and gives no range.", "log10_of_the_precursor's_uptake_on_H-terminated Si_over_that_on_SiO₂": {"r²SCAN+rVV10": [-9.4, -8.6, -8.0], "rev-vdW-DF2": [-10.4, -9.3, -8.5], "optB88-vdW": [-8.2, -7.5, -7.1], "HSE06-D3(BJ)": [-6.0, -5.9, -5.7], "spread": [4.4, 3.4, 2.8]}, "at_250_C": "By r²SCAN+rVV10, on H-terminated Si the precursor is taken up by reacting (Si–H* + Ni(dmap)₂ → Si–Ni(dmap)* + Hdmap), at about 10^-4 s⁻¹. On SiO₂ the precursor is taken up by reacting (O–H* + Ni(dmap)₂ → O–Ni(dmap)* + Hdmap), at about 10^4 s⁻¹. Its calculated uptake is at least tenfold faster on SiO₂ by all 4 methods."}}